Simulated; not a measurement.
{"formula": "MnCoCuGe2", "space_group": "Pmma", "property": "relaxed structure and formation energy", "method": {"name": "r²SCAN", "program": "dft", "known_error": "On magnetic metals in our tests, it missed measured formation enthalpies by 0.08 eV per atom and volumes by 2% on average. Its competing phases and elements may have used any of our builds. Put on one zero, their energies agreed within 0.13 meV per atom in nine of ten, but about one magnetic run in fifty ended in another state."}, "notes": ["A learned potential took the relaxation's first steps, and DFT finished it. No distortion of lower symmetry was looked for, except any that an order of spins or orbitals brings, so the crystal may be unstable against one.", "The hull is built from a list of measured and predicted phases of these elements, in the same method. Most of those were relaxed by a learned potential and then loosely by DFT, which in a few left the potential's cell as it was.", "In our tests the cohesive energies of 22 transition metals missed by 0.4 eV per atom on average, and a compound carries its elements' errors in proportion.", "The states at the Fermi level are averaged over about 0.1 eV.", "A label such as Ge1 counts that element's sites, in the structure's order.", "Our list of phases has no other structure of this formula, so none was compared.", "r²SCAN puts the magnetic metals Cr, Fe and Co too low in energy beside many of their compounds, so one that has been made can seem unstable, most of all where that element is among its competing phases. In our tests, the formation energies of CoSb, Co₂P, Zr₂Co, HfCo₂, FeGe, FeSi and Cr₃Si lay about 0.1 to 0.2 eV per atom above measured ones, but those of Pt's alloys with Cr or Fe (CrPt₃, FePt, FePt₃ and Fe₃Pt) lay about as far below.", "r²SCAN can give a metal moments that are too large, or that the real one lacks, and can choose the wrong order."], "structure": {"cell": {"a": 5.039, "b": 3.94, "c": 6.8}, "sites": [["Mn", "2e", 0.25, 0, 0.3371], ["Co", "2a", 0, 0, 0], ["Cu", "2d", 0, 0.5, 0.5], ["Ge", "2e", 0.25, 0, 0.7023], ["Ge", "2f", 0.25, 0.5, 0.1006]], "relaxed_in": "r²SCAN", "before_relaxation": {"source": "a calculated one, made by putting other elements into a structure from the Materials Project or the Crystallography Open Database and relaxing it with the learned potential PET-OMat", "space_group": "Pmma", "cell": {"a": 5.001, "b": 3.968, "c": 6.747}, "sites": [["Mn", "2e", 0.25, 0, 0.3444], ["Co", "2a", 0, 0, 0], ["Cu", "2d", 0, 0.5, 0.5], ["Ge", "2e", 0.25, 0, 0.7015], ["Ge", "2f", 0.25, 0.5, 0.1163]]}}, "values": {"formation_energy_eV_per_atom": -0.085, "energy_above_hull_meV_per_atom": 60, "cohesive_energy_eV_per_atom": 4.01, "band_gap_eV": 0.0, "states_at_fermi_level_per_eV_per_atom": 0.39, "unenhanced_sommerfeld_coefficient_mJ_per_K2_per_mol_of_atoms": 0.93, "density_g_per_cm3": 7.94, "volume_Å3_per_atom": 13.5, "magnetic_order": "antiferromagnetic", "kind_of_order_is_decided_in_this_method": true, "net_moment_μB_per_formula_unit": 0.0, "dimensions_of_bonding": 3, "is_polar": false, "nearest_neighbours_Å": {"Co–Ge": 2.38, "Mn–Ge": 2.48, "Cu–Cu": 2.52}, "neighbours": {"Mn": "5 Ge (1 at 2.48, 2 at 2.53 and 2 at 2.54 Å), 4 Cu at 2.59 Å and 2 Co at 2.62 Å", "Co": "6 Ge (2 at 2.38 and 4 at 2.44 Å), 2 Co at 2.52 Å and 2 Mn at 2.62 Å", "Cu": "2 Cu at 2.52 Å, 4 Mn at 2.59 Å and 6 Ge (4 at 2.71 and 2 at 2.99 Å)", "Ge1": "2 Co at 2.38 Å, 3 Mn (1 at 2.48 and 2 at 2.53 Å) and 4 Cu at 2.71 Å", "Ge2": "4 Co at 2.44 Å, 2 Mn at 2.54 Å, 2 Ge at 2.87 Å and 2 Cu at 2.99 Å"}, "shortest_distances_of_other_pairs_Å": {"Mn–Mn": 3.36, "Co–Cu": 3.93}, "lowest_mixture_of_other_formulas": [{"formula": "Co2MnGe", "space_group": "Fm-3m", "share_of_atoms": 0.4, "formation_energy_eV_per_atom": -0.272, "structure_is_from": "the Materials Project"}, {"formula": "MnCuGe", "space_group": "P4/nmm", "share_of_atoms": 0.3, "formation_energy_eV_per_atom": -0.119, "structure_is_from": "our own calculations"}, {"formula": "Ge", "share_of_atoms": 0.2}, {"formula": "Cu", "share_of_atoms": 0.1}], "energy_above_that_mixture_meV_per_atom": 60}, "notes_on_the_results": {"notes": ["The formation energy is relative to antiferromagnetic δ-Mn (lower in r²SCAN than its usual form), ferromagnetic fcc Co (lower in r²SCAN than its usual form), fcc Cu and diamond Ge."]}, "run_times": {"relaxation_and_ground_state": ["r²SCAN single point, 6 runs (10 atoms, spin-polarised): from 17 s (72 k-points) to 55 s (336 k-points, light settings) on 4 vCPUs (Intel Xeon), summing to 4.0 min.", "r²SCAN single point, 12 runs (spin-polarised): from 13 s (20 atoms, 168 k-points, light settings) to 62 s (20 atoms, 189 k-points, light settings) on 16 vCPUs, summing to 6.0 min.", "r²SCAN relaxation (10 atoms, 280 k-points, spin-polarised, 6 steps): 5 s on one H100 GPU.", "r²SCAN relaxation, 3 runs (20 atoms, spin-polarised): from 68 s (144 k-points, 6 steps) to 1.7 min (336 k-points, 4 steps) on 16 vCPUs (Intel Xeon), summing to 4.2 min.", "r²SCAN single point with band energies (20 atoms, 336 k-points, bands at 174 k-points, spin-polarised): 3.3 min on 16 vCPUs (Intel Xeon).", "Together these used 3.9 vCPU-hours and 5 s of an H100."]}}